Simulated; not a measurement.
{"formula": "Tl2ReBr6", "space_group": "Fm-3m", "property": "altermagnetism and spin splitting", "method": {"name": "r²SCAN+rVV10", "program": "dft", "known_error": "Its classing of a given order agreed with a second analysis for all 137 antiferromagnets in our tests, so it is as sure as the calculated order and structure."}, "notes": ["The values leave out spin–orbit coupling.", "The remaining notes are on the crystal's structure and ground state.", "Without a U, the gap in r²SCAN+rVV10 of a compound with moments on an open d shell can be several times too narrow.", "The magnetic orders were compared without spin–orbit coupling, which is strong on Re, and can change which is lowest.", "r²SCAN+rVV10 can choose the wrong magnetic order, or give one to a crystal that really has none."], "caution": "The crystal's structure or ground state is in some doubt; see the notes after the results.", "structure": {"cell": {"a": 10.238}, "sites": [["Tl", "8c", 0.25, 0.25, 0.25], ["Re", "4a", 0, 0, 0], ["Br", "24e", 0.2447, 0, 0]], "relaxed_in": "r²SCAN+rVV10", "starting_structure": "a calculated one, made by putting other elements into a structure from the Materials Project or the Crystallography Open Database and relaxing it with the learned potential PET-OMat"}, "values": {"is_altermagnet": false, "largest_spin_moment_within_a_sphere_μB": 1.92}, "ground_state": {"method": "r²SCAN+rVV10", "program": "dft", "energy_above_hull_meV_per_atom": 0, "magnetic_order": "antiferromagnetic"}, "notes_on_the_results": {"notes": ["In the calculated order, spins are opposed in 2/3 of the Re–Re pairs at 7.24 Å and in none at 10.24 Å. The real crystal's pattern can be another.", "It isn't an altermagnet, since a translation takes one spin's atoms to the other's, which makes the two spins' bands the same at every k-point. None of the orders that were searched is one.", "The remaining notes are on the crystal's structure and ground state.", "In its magnetic order, a distortion strains the crystal by up to 0.3%, which is averaged out in the structure that is given."]}}